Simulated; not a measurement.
{"formula": "TlCdCo2Cl8", "space_group": "P-1", "property": "band gap", "method": {"name": "HSE06, without phonons or spin–orbit coupling, but for the values that name the coupling", "program": "dft", "known_error": "In our tests on 44 magnetic insulators of 3d metals, HSE06 missed the measured gap, mostly an edge of absorption, by 0.7 eV on average, and was usually too wide."}, "notes": ["Whether the gap is direct is judged in the zone of the magnetic cell, which is twice as large as the crystal's primitive cell and folds its bands.", "HSE06 can hold up moments and open a false gap in a compound that is really a metal, as many with one d electron or a mixed valence are.", "That is with the moments along c, and is only an estimate, since a magnet's band edges may be other states in the two methods.", "The remaining notes are on the crystal's structure and ground state.", "r²SCAN+U+rVV10 can choose the wrong magnetic order, or give one to a crystal that really has none."], "caution": "The crystal's structure or ground state is in some doubt; see the notes after the results.", "values": {"band_gap_eV": 0.29, "gap_type": "direct", "least_direct_gap_eV": 0.29, "band_gap_with_spin_orbit_eV": 0.29, "sizes_of_the_largest_moments_within_atomic_spheres_μB": {"Co": 2.72, "Cl": 0.2}}, "structure": {"cell": {"a": 6.212, "b": 6.274, "c": 9.422, "alpha": 71.56, "beta": 72.24, "gamma": 60.49}, "sites": [["Tl", "1a", 0, 0, 0], ["Cd", "1h", 0.5, 0.5, 0.5], ["Co", "2i", 0.2513, 0.2435, 0.2514], ["Cl", "2i", 0.1125, 0.7858, 0.676], ["Cl", "2i", 0.2066, 0.575, 0.3223], ["Cl", "2i", 0.3483, 0.3058, 0.0015], ["Cl", "2i", 0.4278, 0.1136, 0.6676]], "relaxed_in": "r²SCAN+U+rVV10 (U = 2.3 eV on Co)", "starting_structure": "a calculated one from the Alexandria database"}, "ground_state": {"method": "r²SCAN+U+rVV10", "program": "dft", "energy_above_hull_meV_per_atom": 129, "band_gap_eV": 0.07, "band_gap_with_spin_orbit_eV": 0.07, "magnetic_order": "antiferromagnetic", "kind_of_order_is_decided_in_this_method": false}, "notes_on_the_results": {"notes": ["Spin–orbit coupling doesn't change the gap in r²SCAN+U+rVV10 on this structure, and so is taken not to change HSE06's.", "The coupling changes the ground state's gap by at most a third, and on average narrows its direct gaps by under a third of the least one, so the bands are taken not to be inverted by it.", "The remaining notes are on the crystal's structure and ground state.", "The crystal's relaxation began in space group R-3 with 12 atoms in the primitive cell, and didn't keep that symmetry.", "The magnetic order is undecided, since the lowest states are too close to rank with confidence."]}, "run_times": {"this_property": ["HSE06 single point with band energies, 3 runs (24 atoms, 18 k-points, spin-polarised): from 2.7 min to 4.4 min (both of those: bands at 9 k-points) on 32 vCPUs (Intel Xeon), summing to 11 min.", "PBEsol+U single point, 2 runs (24 atoms, 6 k-points, spin-polarised): 10 to 14 s each on 4 vCPUs (Intel Xeon).", "PBEsol+U search for the lowest filling of the orbitals (24 atoms, 6 k-points, spin-polarised, light settings): 1.7 min on 4 vCPUs (Intel Xeon).", "Together these used 6.2 vCPU-hours."]}}